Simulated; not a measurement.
{"formula": "C6H4LiNO3", "space_group": "C2/c", "property": "band gap", "method": {"name": "HSE06, without phonons or spin–orbit coupling, but for the values that name the coupling", "program": "dft", "known_error": "In our tests on 150 semiconductors to which it gave 1 to 4 eV, HSE06 missed the measured gap by 0.3 eV on average, and was up to about 1 eV too narrow in ionic ones."}, "notes": ["Coordinates of k are in the reciprocal axes of the conventional cell."], "structure": {"cell": {"a": 15.767, "b": 8.467, "c": 10.759, "beta": 123.04}, "sites": [["Li", "8f", 0.052, 0.0649, 0.4436], ["C", "8f", 0.0779, 0.328, 0.9926], ["C", "8f", 0.1191, 0.3803, 0.2341], ["C", "8f", 0.1503, 0.0299, 0.7785], ["C", "8f", 0.1737, 0.3709, 0.0323], ["C", "8f", 0.2155, 0.4234, 0.2769], ["C", "8f", 0.2449, 0.4209, 0.1761], ["O", "8f", 0.0398, 0.2931, 0.4463], ["O", "8f", 0.0867, 0.005, 0.6422], ["O", "8f", 0.1329, 0.0168, 0.8785], ["N", "8f", 0.0509, 0.3342, 0.0924], ["H", "8f", 0.0192, 0.2849, 0.8845], ["H", "8f", 0.0917, 0.3744, 0.3072], ["H", "8f", 0.1932, 0.3635, 0.9505], ["H", "8f", 0.2324, 0.0405, 0.6091]], "relaxed_in": "r²SCAN+rVV10", "starting_structure": "a measured one from the Crystallography Open Database"}, "values": {"band_gap_eV": 3.86, "gap_type": "indirect", "valence_top_at": "zone-boundary point k = (1, 0, 0)", "conduction_bottom_at": "Γ", "least_direct_gap_eV": 3.94, "least_direct_gap_at": "Γ", "band_gap_with_spin_orbit_eV": 3.86}, "ground_state": {"method": "r²SCAN+rVV10", "program": "dft", "energy_above_hull_meV_per_atom": 313, "band_gap_eV": 3.02, "magnetic_order": "none"}, "notes_on_the_results": {"notes": ["Spin–orbit coupling doesn't change the gap in r²SCAN on this structure, and so is taken not to change HSE06's."]}, "run_times": {"this_property": ["HSE06 single point with band energies (60 atoms, 12 k-points, bands at 6 k-points): 67 s on 16 vCPUs (AMD EPYC).", "r²SCAN single point, 2 runs (60 atoms): 8 s (18 k-points) and 16 s (72 k-points) on 16 vCPUs (AMD EPYC).", "r²SCAN single point with band energies, 3 runs (60 atoms, 18 k-points): from 14 s (bands at 27 k-points) to 17 s (bands at 46 k-points) on 16 vCPUs (AMD EPYC), summing to 45 s.", "r²SCAN+SOC single point with band energies (60 atoms, 18 k-points, with a search for the band edges over many further k-points): 34 s on 16 vCPUs (AMD EPYC).", "Together these used 45 vCPU-minutes.", "Of these, the runs added for a study of the band edges with spin–orbit coupling (methods run: r²SCAN, r²SCAN+SOC) used 27 vCPU-minutes.", "A calculation may also rest on runs that weren't added for it."]}}